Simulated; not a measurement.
{"step": "SiFCH3* → SiCH3* + F*", "face": "HfSi(210)", "about": "Part of a network of reactions for the thermal atomic layer deposition of HfSi on itself. The slab was cut from the crystal at rev-vdW-DF2's lattice (a = 6.878, b = 3.778, c = 5.234 Å), and is 6.0 Å thick, with its lowest 42% of atoms held and Si outermost. In rev-vdW-DF2 it had the lowest surface energy of 39 endings of 9 low-index faces that aren't polar, each in its smallest cell, at chemical potentials midway between those of the film's equilibria with its two neighbouring solids. In rev-vdW-DF2's tests of this slab with Cl, CO and an adatom, a finer k-mesh than the energies' moved an energy of adsorption by up to 0.004 eV (0.2%), a wider cell (where the site was the same) by 0.009 eV (0.5%), and more held layers by 0.07 eV (4.1%), where the percentages are of those energies' mean size.", "method": "Plane-wave PAW DFT in our DFT code. rev-vdW-DF2 made the structures and vibrations, from starts that learned potentials proposed, and r²SCAN+rVV10, optB88-vdW and RPBE are single points on those structures. optB88-vdW is close kin to rev-vdW-DF2, so their agreement shows little, and RPBE has no dispersion, so it binds large fragments too weakly. A star marks what is adsorbed. Each fragment is alone in its cell on a clean face, where a film that grows is crowded and rough. Energies are electronic, with no zero-point energy unless they say so. The slab is Hf24Si24, with its lowest 20 atoms held, in a cell of 1.07 nm² by 22.5 Å, with a dipole correction. Its k-mesh is 2×2 shifted for structures and 3×3 for energies, which are extrapolated from a Gaussian smearing of 0.2 eV. Each energy had a search for lower electronic states. rev-vdW-DF2's also tested for a magnet, and the other methods have spin only where it found one. Wavenumbers are with the slab held still, so by the reduced mass the stretch of a bond to one of its atoms is too low, by up to about half where that atom is much the lighter. Reactants and products are each at their lowest found, and apart, from runs that aren't among those timed here. Atoms count as bonded within 1.22 times the sum of their covalent radii plus 0.1 Å, and hollows of different stacking aren't told apart.", "search": "The learned potential PET-MAD began 18 scans and 40 guesses with the bonds half made, and refined the lowest, which it also tried at 24 other places. Another learned potential climbed from 32 copies of the lowest tops. DFT tried 3 of the lowest paths, and a lower one may exist. Moves between sites and conformers are taken to be faster than the step. One calculator jumped between all these structures, which is the likely cause of any warning on its trajectory's energy.", "known_errors": ["Against 15 barriers of small molecules on Ru, Rh, Ir and NiAl, derived from measurements (three are those of functionals that match molecular beams, one of them RPBE), the mean absolute error was 0.41 eV (46% of the mean size) in rev-vdW-DF2, 0.50 (55%) in r²SCAN+rVV10, 0.35 (39%) in optB88-vdW and 0.16 (18%) in RPBE. On average rev-vdW-DF2 put the 7 from the gas 0.56 eV (77%) too low, the 5 splittings on the surface 0.29 eV (31%) too low and the 3 recombinations 0.28 eV (22%) too high. In rev-vdW-DF2, 29 differences between them of over 0.2 eV (0.87 on average) were 58% off, and 86% had the right sign. So rev-vdW-DF2 missed our pass mark (0.2 eV and 25%, with differences under 50% off and 85% right in sign). RPBE met it. Trends between faces are barely tested. No measured case had a halogen, a precursor or a large ligand, or was on Mo or a silicide.", "A random 162 steps were searched again on PET-MAD alone, about three times as hard and from another seed. In rev-vdW-DF2 its top was over 0.1 eV lower (about 14% of a typical barrier) in 24, and that much higher in 11. Only 10 of the lower ones were converged saddles that lead to the products, and those were at most 0.5 eV lower.", "As a test of the program alone, VASP made r²SCAN+rVV10 single points on the same structures for 1099 steps of smaller fragments without spin. Its barriers differed from our DFT code's by a mean 0.004 eV (0.6% of their mean size), and by at most 0.03."], "outcome": "The top is a saddle that was converged on DFT's forces, with a negative curvature along its mode. DFT relaxations from its two sides gave the structures before and after it. Those could stop at 0.05 eV/Å, so either may be a shelf and no true minimum.", "top_above_the_reactants_eV": {"rev-vdW-DF2": 0.14, "r²SCAN+rVV10": 0.17, "optB88-vdW": 0.14, "RPBE": 0.11, "range": "0.06 eV, 43% of their mean size (0.03 eV without RPBE)"}, "reaction_energy_eV": {"rev-vdW-DF2": 0.09, "r²SCAN+rVV10": 0.13, "optB88-vdW": 0.12, "RPBE": 0.05, "range": "0.08 eV, of values near zero (0.04 eV without RPBE)", "signs": "agree"}, "rates": {"about": "By transition-state theory, at kT/h over the highest in free energy of the top and the two sides, with no tunnelling, diffusion or count of equivalent paths. Where two fragments meet, a constant is per site, and is to be multiplied by both coverages. The adsorbate's atoms vibrate harmonically on a rigid slab, with imaginary modes and those under 50 cm⁻¹ raised to that, which understates the entropy of what is loosely bound.", "°C": [200, 300, 400], "forward": {"rev-vdW-DF2_zero_point_change_to_the_top_eV": -0.02, "rev-vdW-DF2_prefactor_over_the_top_at_300_°C_per_s": "5.7e+12", "log10_rate_constant_per_s": {"rev-vdW-DF2": [11.4, 11.6, 11.8], "r²SCAN+rVV10": [11.1, 11.4, 11.6], "optB88-vdW": [11.4, 11.6, 11.8], "RPBE": [11.7, 11.9, 12.1], "range": [0.6, 0.5, 0.5], "range_without_RPBE": [0.3, 0.2, 0.2]}}, "backward": {"rev-vdW-DF2_zero_point_change_to_the_top_eV": 0.01, "rev-vdW-DF2_prefactor_over_the_top_at_300_°C_per_s": "7.6e+11", "log10_rate_constant_per_s": {"rev-vdW-DF2": [11.2, 11.3, 11.4], "r²SCAN+rVV10": [11.4, 11.4, 11.5], "optB88-vdW": [11.6, 11.6, 11.7], "RPBE": [11.1, 11.3, 11.4], "range": [0.5, 0.3, 0.3], "range_without_RPBE": [0.4, 0.3, 0.3]}}}, "in_rev-vdW-DF2": {"apart": {"SiFCH3*": "Si to 2 Hf and 1 Si; F to 1 Hf", "SiCH3*": "Si to 3 Hf and 1 Si", "F*": "F to 1 Hf"}, "along_the_path": {"before": {"eV_against_the_top_on_the_structures_mesh": -0.1, "parting_Si5–F6_Å": 1.82, "bonded": "Si to 2 Hf and 1 Si; F to 1 Hf"}, "top": {"eV_against_the_top_on_the_structures_mesh": 0.0, "parting_Si5–F6_Å": 2.27, "bonded": "Si to 2 Hf and 1 Si; F to 1 Hf"}, "after": {"eV_against_the_top_on_the_structures_mesh": -0.08, "parting_Si5–F6_Å": 2.95, "bonded": "Si to 3 Hf and 1 Si; F to 1 Hf"}}, "at_the_top": {"bonds_to_the_slab_Å": {"Si5–Si(s)": [2.35], "Si5–Hf(s)": [2.55, 3.02], "F6–Hf(s)": [2.02]}, "own_bonds_Å": {"C1–H2": 1.1, "C1–H3": 1.1, "C1–H4": 1.1, "C1–Si5": 1.88, "Si5–F6": 2.27}, "bader_charge_e": -0.66, "bader_charges_e": {"C1": -0.7, "H2": 0.04, "H3": 0.02, "H4": 0.03, "Si5": 0.7, "F6": -0.75}, "work_function_eV": {"clean": 4.4, "with_it": 4.26}, "d_band_centre_of_the_bonded_atoms_when_clean_eV": 1.42, "largest_move_of_a_slab_atom_Å": 0.25, "wavenumbers_cm-1": "125i 80 100 123 139 184 229 267 459 686 745 752 1216 1388 1397 2944 3022 3044", "structure_Å": "C1 0.00 0.00 3.27; H2 0.94 -0.52 3.49; H3 -0.85 -0.67 3.49; H4 -0.07 0.89 3.92; Si5 -0.10 0.54 1.47; F6 1.95 1.45 1.80; Hf(s) -1.01 1.14 -0.84; Hf(s) 2.29 1.36 -0.18; Si(s) 0.73 -1.04 -0.05"}}, "run_times": ["a search for a fragment's poses with the learned potential PET-MAD (54 atoms): 230 s on 16 vCPUs (AMD EPYC).", "a search for a step's saddles with the learned potential PET-MAD (54 atoms): 230 s on 16 vCPUs (AMD EPYC).", "rev-vdW-DF2 search for a saddle and its ends in our DFT code, with the learned potential PET-MAD choosing the steps (54 atoms): 1,401 s on 16 vCPUs (Intel Xeon).", "rev-vdW-DF2 relaxation of a slab in our DFT code (48 atoms): 69 s on 16 vCPUs (Intel Xeon).", "rev-vdW-DF2 single point on a slab in our DFT code, with a search for lower electronic states, 3 runs (48 to 54 atoms): 25 to 248 s each on 16 vCPUs (AMD EPYC, Intel Xeon).", "r²SCAN+rVV10 single point on a slab in our DFT code, with a search for lower electronic states, 2 runs (48 to 54 atoms): 90 to 121 s each on 16 vCPUs (AMD EPYC).", "optB88-vdW single point on a slab in our DFT code, with a search for lower electronic states, 2 runs (48 to 54 atoms): 34 to 50 s each on 16 vCPUs (AMD EPYC).", "RPBE single point on a slab in our DFT code, with a search for lower electronic states, 2 runs (48 to 54 atoms): 24 to 107 s each on 16 vCPUs (AMD EPYC, Intel Xeon).", "searches for saddles and their ends with a learned potential, and not DFT (54 atoms): 6 s on one shared H100.", "rev-vdW-DF2 force constants of an adsorbate by finite differences in our DFT code (54 atoms): 1,040 s on 16 vCPUs (Intel Xeon)."]}